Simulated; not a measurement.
{"formula": "Ba7AuSb2O2", "space_group": "I4/mmm", "property": "Mössbauer parameters", "of": {"nucleus": "121Sb"}, "method": {"name": "r²SCAN+rVV10", "program": "dft", "known_error": "In our tests its isomer shifts missed 16 measured ones by 0.5 mm/s on average, and its quadrupole couplings missed 83 measured ones of various elements, three of them Sb's, by 10% in the median."}, "notes": ["The parameters are for atoms at rest. Velocities are for the γ ray of 37.13 keV. The coupling is eQVzz, for the ground level's tabulated quadrupole moment Q of −543 mb (Stone, IAEA, INDC(NDS)-0833, 2021).", "The hyperfine field rests on the calculated magnetic order, leaves out its orbital and dipolar parts, and isn't given as a value. At Sb in Pd₂MnSb it was 15% too large (Phys. Rev. C 13, OSTI 7362589).", "The isomer shift is against InSb, from the density at the nucleus by a straight line that is fitted to the measured shifts of 16 sites. In our tests that line put InSb itself at +0.47 mm/s, and not at zero. How well it ranks similar crystals hasn't been tested.", "Spin–orbit coupling is left out, which can move the gradients at and beside Au and Sb. In our tests it moved some heavy elements' by next to nothing, and Bi's in Bi₂Se₃ by over half.", "The gradients are those of the magnetic state, whose order, uneven filling of the orbitals or slight distortion can give a site a gradient or an asymmetry that the structure's symmetry forbids.", "The remaining notes are on the crystal's structure and ground state.", "r²SCAN+rVV10 can give a metal moments that are too large, or that the real one lacks, and can choose the wrong order."], "caution": "The crystal's structure or ground state is in some doubt; see the notes after the results.", "values": {"sites": {"Sb": {"isomer_shift_mm_per_s": 1.22, "quadrupole_coupling_mm_per_s": 2.49, "Vzz_1e21_V_per_m2": -5.69, "asymmetry": 0.09, "Vzz_axis": "along c (towards a neighbouring Ba)", "contact_hyperfine_field_T": null}}}, "structure": {"cell": {"a": 5.297, "c": 28.706}, "sites": [["Ba", "2a", 0, 0, 0], ["Ba", "4e", 0, 0, 0.1995], ["Ba", "8g", 0, 0.5, 0.0932], ["Au", "2b", 0, 0, 0.5], ["Sb", "4e", 0, 0, 0.3217], ["O", "4e", 0, 0, 0.0959]], "relaxed_in": "r²SCAN+rVV10", "starting_structure": "a calculated one from the Alexandria database"}, "ground_state": {"method": "r²SCAN+rVV10", "program": "dft", "energy_above_hull_meV_per_atom": 49, "magnetic_order": "antiferromagnetic"}, "notes_on_the_results": {"notes": ["At Sb the calculation gives a contact hyperfine field of size 0.3 T.", "By Löwdin's projections, Sb's valence shell holds 1.54 s and 3.99 p electrons, of which the p orbital along the axis of Vzz holds 1.35 electrons, and the two across it 1.32 each on average. These counts move charge from anions to cations, so they compare only between sites with like neighbours, and to about 0.03 electron. In our tests an imbalance of under 0.2 electron followed the gradient poorly. In a few test crystals an s electron was worth about −19 mm/s of shift, and a p electron +1.", "The remaining notes are on the crystal's structure and ground state.", "The ground state's bands, in r²SCAN+rVV10, touch or overlap only slightly, and that functional can close a real gap."]}, "run_times": {"this_property": ["r²SCAN+rVV10 single point with electric field gradients, 2 runs (24 atoms, spin-polarised): 2.8 min (144 k-points) and 3.6 min (240 k-points) on 16 vCPUs.", "r²SCAN+rVV10 single point (24 atoms, 144 k-points, spin-polarised): 3.3 min on 16 vCPUs (AMD EPYC).", "Together these used 2.6 vCPU-hours."]}}